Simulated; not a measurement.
{"formula": "HgS", "space_group": "P3_221", "property": "vacancy", "of": {"defect": "Hg vacancy", "charge": 0}, "method": {"name": "r²SCAN+rVV10 supercell, relaxed in a fixed cell", "program": "dft", "known_error": "In 25 pure metals the vacancy's energy was 0.3 eV from the measured one on average and up to 1.1 eV off, and five vacancies other than O's in compounds with a gap were 0.2 to 1.1 eV too low; no alloy or metallic compound was checked, and of magnetic compounds only two oxides, whose O vacancies were 0.3 and 0.9 eV too high."}, "notes": ["Only the neutral defect was calculated, though in a crystal with a gap a charged one may cost less.", "The values leave out spin–orbit coupling.", "The remaining notes are on the crystal's structure and ground state.", "The gap in r²SCAN+rVV10 is typically 20 to 30% too narrow, by our tests."], "values": {"formation_energy_with_its_atom_put_in_its_element_eV": null, "element_as": null, "change_of_net_moment_muB": null}, "structure": {"cell": {"a": 4.161, "c": 9.533}, "sites": [["Hg", "3a", 0.277, 0, "2/3"], ["S", "3b", 0.5075, 0, "1/6"]], "relaxed_in": "r²SCAN+rVV10", "starting_structure": "a measured one from the Crystallography Open Database"}, "ground_state": {"method": "r²SCAN+rVV10", "program": "dft", "energy_above_hull_meV_per_atom": 0, "magnetic_order": "none"}, "notes_on_the_results": {"notes": ["Its energy isn't settled. It moves atoms over 5.6 Å away by up to 0.6 Å, so the whole supercell is changing its structure. In a supercell of 60 atoms that repeats every 11.0 Å, the calculation gave 2.93 eV for the vacancy, against solid Hg (space group R-3m). A lone vacancy's energy in this crystal may be very different, so nothing here counts as a value. A learned potential (PET-OMat) gave DFT its first guess."]}, "run_times": {"this_property": ["The learned potential PET-OMat, relaxations of a supercell with a vacancy (59 atoms, 1 defect position): 40 s on 16 vCPUs (AMD EPYC).", "r²SCAN+rVV10 relaxation in a fixed cell, 4 runs (8 k-points): from 3.7 min (60 atoms, 5 steps) to 39 min (59 atoms, 23 steps) on 16 vCPUs, summing to 75 min.", "r²SCAN+rVV10 single point, 8 runs (59 atoms): from 1.8 min (18 k-points) to 7.8 min (8 k-points, spin-polarised) on 16 vCPUs, summing to 29 min.", "r²SCAN+rVV10 single point, 2 runs (6 atoms): 10 s (80 k-points) and 15 s (180 k-points) on 4 vCPUs (AMD EPYC).", "Together these used 28 vCPU-hours.", "Its runs, timed or not, include those on the perfect crystal, but not any shared ones behind its element's energy."]}}